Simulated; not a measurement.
{"material": "amorphous W₄₅Al₂₅Hf₁₅Si₁₅", "nominal_atomic_percent": {"Al": 25.0, "Hf": 15.0, "Si": 15.0, "W": 45.0}, "how_its_cells_were_made": "The learned potential PET-MAD-S 1.6 cooled 6 melts of about 100 atoms (starting temperature 3100 to 3400 K) at 34 to 37 K/ps, with its pressure corrected to DFT's, to 45% of their starting temperature, and then to 300 K in a few ps. VASP, in r²SCAN at one k-point, without spin, then relaxed each glass's atoms and volume at 0 K. So fast a quench leaves more disorder than a real glass has, and the composition may really crystallise or unmix.", "cell": "Number 6 of 6. One cell's values scatter about the glass's.", "atoms_in_the_cell": {"Al": 26, "Hf": 15, "Si": 15, "W": 46}, "structure": {"method": "A learned potential's quench, relaxed in r²SCAN by VASP.", "cubic_cell_side_angstrom": 11.857, "positions_angstrom": {"Al": [[6.68, 7.17, 7.42], [4.46, 9.46, 10.29], [5.21, 4.97, 8.05], [7.1, 3.0, 7.24], [6.12, 6.18, 1.38], [2.77, 2.36, 8.6], [10.51, 5.91, 8.85], [9.35, 1.6, 5.85], [0.53, 7.64, 4.65], [8.52, 5.32, 2.23], [8.64, 2.31, 0.93], [5.07, 0.92, 7.41], [3.31, 0.03, 2.25], [2.49, 7.2, 2.77], [2.98, 9.33, 4.43], [1.02, 3.01, 11.43], [10.01, 3.86, 10.5], [4.42, 2.37, 3.41], [6.09, 10.92, 5.94], [10.67, 9.58, 4.98], [3.68, 9.34, 1.77], [6.62, 0.67, 2.37], [5.02, 8.55, 6.03], [9.2, 6.52, 6.58], [10.49, 1.31, 8.69], [1.29, 8.36, 0.17]], "Hf": [[11.85, 5.24, 6.31], [3.32, 0.26, 5.16], [9.32, 6.37, 11.65], [5.37, 2.87, 9.64], [3.47, 1.61, 11.67], [1.85, 9.38, 9.28], [11.02, 3.9, 1.45], [6.91, 9.11, 1.63], [0.6, 10.04, 2.68], [10.64, 0.8, 2.25], [9.51, 7.78, 3.3], [3.79, 7.12, 11.78], [7.8, 5.11, 9.09], [8.47, 11.14, 4.2], [8.63, 4.24, 4.99]], "Si": [[6.0, 4.03, 4.77], [9.63, 10.19, 1.89], [1.07, 4.63, 3.46], [11.84, 2.45, 6.67], [2.5, 5.5, 5.16], [7.13, 8.83, 4.34], [8.61, 2.06, 3.46], [10.66, 5.38, 3.77], [1.07, 0.72, 0.82], [10.86, 8.37, 0.96], [5.4, 5.39, 10.53], [6.21, 1.86, 0.19], [6.78, 9.92, 10.9], [11.46, 10.65, 9.0], [1.25, 0.86, 3.45]], "W": [[7.36, 4.28, 11.7], [7.82, 0.35, 7.54], [4.8, 6.01, 5.82], [1.24, 6.6, 8.9], [10.6, 1.32, 11.32], [4.24, 3.22, 6.2], [3.61, 11.84, 9.44], [4.61, 4.02, 0.68], [0.41, 3.71, 8.93], [11.1, 2.91, 4.26], [6.6, 7.56, 10.37], [8.99, 9.06, 11.45], [11.16, 8.21, 10.1], [2.91, 4.79, 10.29], [8.7, 7.98, 8.91], [2.63, 4.83, 7.6], [0.13, 6.56, 2.02], [6.55, 1.52, 5.01], [5.34, 10.51, 3.48], [2.08, 5.04, 1.14], [8.3, 11.67, 0.15], [5.19, 11.25, 0.45], [0.26, 5.54, 11.06], [6.24, 0.19, 9.91], [3.6, 10.26, 7.34], [2.34, 7.55, 6.72], [9.78, 3.63, 7.6], [4.16, 7.42, 8.56], [8.99, 10.95, 9.61], [6.3, 9.76, 8.32], [11.44, 10.63, 11.66], [6.85, 6.28, 4.12], [8.39, 9.26, 6.56], [8.11, 2.13, 10.03], [1.13, 9.95, 6.14], [10.12, 11.08, 6.97], [2.52, 10.69, 11.79], [4.94, 7.76, 3.38], [1.94, 2.85, 5.16], [1.16, 0.35, 7.55], [6.66, 3.53, 2.42], [2.03, 2.72, 2.22], [11.25, 8.19, 7.38], [11.66, 0.28, 5.18], [4.16, 5.07, 3.18], [1.07, 0.7, 10.1]]}}, "density": {"method": "The volume that VASP's r²SCAN gave after the learned potential's quench.", "known_error": "Against 31 measured amorphous metals it was 3% high on average, and its root-mean-square error in a change was 9%.", "g_per_cm3": 12.2}, "resistivity": {"method": "Calculated by the Kubo–Greenwood formula, in r²SCAN without spin, by our plane-wave PAW DFT code, at 500 eV on a shifted 3×3×3 mesh. The formula's delta function is broadened to a half-width of 0.1 eV at 1/e of its height. The conductivity is averaged over the axes. The structure is VASP's relaxed one, with no thermal motion, so the temperature enters only by the Fermi function. Spin–orbit coupling, localisation beyond the cell, and a real sample's impurities, voids and surfaces are left out.", "known_error": "It narrowly missed our bar on 93 measured amorphous metals with under 40% of Mn, Fe and Co. It was about 10% low on average, and the root-mean-square error of the logarithm was 26% (32% among films), against 53% for one constant. By a split made afterwards, the 71 that are based on transition metals give 21% against 28%, with 83% of clearly different pairs in the right order, where our bar is 85%. All ten that measure over 300 µΩ cm came out at 0.4 to 0.7 of that. Only one of the 93 held nitrogen, and none was a boride or phosphide of an early transition metal.", "cautions": ["Some of these results are doubtful; see the notes after them."], "at_300_k_microohm_cm": 221.0, "at_other_broadenings_microohm_cm": {"0.05 eV": 254.0, "0.2 eV": 204.0, "0.4 eV": 187.0}, "notes_on_the_results": {"cautions": ["In this cell, the program found no broadening at which the conductivity is level at 300 K.", "The ten checked alloys that were calculated at over 200 µΩ cm came out at 0.5 to 1.4 of their measured values, and mostly too low."]}}, "density_of_states": {"method": "Our sums over the same levels, in r²SCAN without spin, by our plane-wave PAW DFT code, each broadened by exp(−x²/s²) with s = 0.15 eV, and counting both spins.", "known_error": "It wasn't checked against measurements. A measured Sommerfeld coefficient is larger than the bare one, by the electrons' coupling to vibrations and spins.", "at_the_fermi_level_per_ev_and_atom": 0.48}, "run_times": ["r²SCAN ground state and Kubo–Greenwood sums in our DFT code (102 atoms): 254 s on 16 vCPUs (AMD EPYC)."]}